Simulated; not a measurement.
{"formula": "InGa6Al", "space_group": "P4/mmm", "property": "optical response and colour of a metal", "method": {"name": "r²SCAN", "program": "dft", "known_error": "In our tests on 21 metals, its reflectance near 633 nm missed the measured one by 4 percentage points in the median, but by 19 to 28 in copper, TiN and AuAl₂, and in an earlier test by 38 in VN."}, "notes": ["The spectrum is that of independent particles, without local fields or spin–orbit coupling. The free electrons' damping isn't calculated, but taken as 0.1 eV. The transitions between bands are smeared by 0.1 eV, and their lifetimes, which would smooth peaks and dips, are left out.", "A reflectance is a flat surface's at normal incidence, and the colour is that of its mirror reflection in daylight. They and ε are means over polarisations. The film is free-standing and has that mean ε, and the sunlight is AM1.5G. The sphere is far smaller than the wavelength, and a value for a range is a mean over photon energy.", "The lowest plasmon is taken as the first energy at which ε₁ rises through zero with an ε₂ under 2, or under 5 if that zero is sharp. The strongest peak of energy loss can lie far higher. Over 8 eV ε₁ often grazes zero, so the plasmon can be many eV wide, and another zero could have counted. Its energy hasn't been tested against measurement."], "structure": {"cell": {"a": 4.008, "c": 9.323}, "sites": [["In", "1a", 0, 0, 0], ["Ga", "1c", 0.5, 0.5, 0], ["Ga", "1d", 0.5, 0.5, 0.5], ["Ga", "4i", 0, 0.5, 0.2691], ["Al", "1b", 0, 0, 0.5]], "relaxed_in": "r²SCAN", "starting_structure": "a calculated one from the Alexandria database"}, "values": {"unscreened_plasma_energy_of_free_electrons_eV": 10.29, "least_unscreened_plasma_energy_over_polarisations_eV": 10.08, "polarisation_of_plasmon_and_onset": "none, as they are those of the mean ε", "lowest_plasmon_eV": 13.38, "interband_onset_eV": null, "reflectance_percent": {"450 nm": 92, "550 nm": 93, "633 nm": 92, "650 nm": 92}, "permittivity_at_633_nm": {"ε1": -60, "ε2": 21}, "interband_ε2": {"0.5 eV": 216, "0.75 eV": 136, "1 eV": 74, "1.25 eV": 59, "1.5 eV": 49, "2 eV": 18, "3 eV": 5.0, "5 eV": 1.1}, "plasmonic_quality_−ε1/ε2_at_633_nm": 2.9, "colour_CIELAB": {"L*": 97, "a*": 0, "b*": 0, "C*": 0}, "sunlight_absorbed_by_an_opaque_piece_percent": 8, "daylight_through_a_10_nm_film_percent": 8, "width_of_hyperbolic_range_eV": 0.0, "absorption_of_a_small_sphere_in_water_um2_per_um3": {"400 to 700 nm": 2.1, "700 to 1350 nm": 0.72}, "mean_interband_ε2_from_800_to_2500_nm": 98}, "ground_state": {"method": "r²SCAN", "program": "dft", "energy_above_hull_meV_per_atom": 137, "magnetic_order": "none"}, "notes_on_the_results": {"notes": ["The free electrons' plasma energy is 10.29 eV (10.4 across c and 10.1 along c). With the transitions between bands, the lowest plasmon lies at 13.38 eV, where the mean ε₁ rises through zero and ε₂, with the free electrons' part, is 0.05.", "The mean ε₂ of the transitions between bands is already over 1 at 0.3 eV, the lowest energy that is looked at, so no onset is given. A clear window, in which it stays under 1 just above the plasmon, is looked for only where the plasmon lies under 5 eV.", "The absorption of a small sphere of it in water has no strong, clear peak between 0.5 and 5 eV, but rises to 24 μm² per μm³ by 5 eV. The sphere's plasmon needs ε₁ near −3.5 and a small ε₂."]}, "run_times": {"this_property": ["r²SCAN single point with independent-particle optics (8 atoms, 384 k-points, 192-point k-mesh for the optics, 95 bands, k·p interpolation between the k-points): 92 s on 4 vCPUs (Intel Xeon)."]}}